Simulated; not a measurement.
{"formula": "Rb3Tl3ZnF8", "space_group": "R-3m", "property": "relaxed structure and formation energy", "method": {"name": "r²SCAN", "program": "our DFT code", "known_error": "On oxides and halides in our tests, it missed measured formation enthalpies by 0.07 eV per atom and volumes by 1% on average. Its competing phases and elements may have used any of our builds. Put on one zero, their energies agreed within 0.13 meV per atom in nine of ten, but about one magnetic run in fifty ended in another state."}, "notes": ["A learned potential took the relaxation's first steps, and DFT finished it. No distortion of lower symmetry was looked for, except any that an order of spins or orbitals brings, so the crystal may be unstable against one.", "The values with spin–orbit coupling rest on a further run, with no atom moved. All the others leave it out. In our tests on six compounds, our DFT code and VASP differed by 0.01 eV per atom on average in the coupling's effect on the formation energy.", "The hull is built from a list of measured and predicted phases of these elements, in the same method. Most of those were relaxed by a learned potential and then loosely by DFT, which in a few left the potential's cell as it was.", "Without spin–orbit coupling, which lowers free atoms of Tl, Pb, Bi and Po, the cohesive energy is too high.", "A label such as F1 counts that element's sites, in the structure's order.", "The formation energy is relative to bcc Rb, hcp Tl, hcp Zn and F₂ molecules.", "Our list of phases has no other structure of this formula, so none was compared.", "Without spin–orbit coupling, the gap in r²SCAN of a halide of Tl or Pb is typically about 10% too narrow.", "With spin–orbit coupling a gap in r²SCAN is usually too narrow, so it needn't be nearer the real one than the gap without."], "values": {"formation_energy_eV_per_atom": -2.398, "energy_above_hull_meV_per_atom": 71, "cohesive_energy_eV_per_atom": 3.53, "band_gap_eV": 4.04, "gap_is_direct": false, "least_direct_gap_eV": 4.06, "density_g_per_cm3": 5.56, "volume_Å3_per_atom": 21.62, "magnetic_order": "none", "formation_energy_with_spin_orbit_eV_per_atom": -2.36, "band_gap_with_spin_orbit_eV": 3.87, "least_direct_gap_with_spin_orbit_eV": 3.89, "dimensions_of_bonding": 3, "is_polar": false, "nearest_neighbours_Å": {"Zn–F": 2.08, "Rb–F": 2.73, "Tl–F": 2.73}, "neighbours": {"Rb": "6 F (2 at 2.73 and 4 at 2.81 Å)", "Tl": "6 F (2 at 2.73 and 4 at 2.80 Å)", "Zn": "6 F at 2.08 Å [ZnF₆ octahedron]", "F1": "3 Tl at 2.73 Å and 3 Rb at 2.73 Å", "F2": "1 Zn at 2.08 Å, 2 Tl at 2.80 Å and 2 Rb at 2.81 Å"}, "shortest_distances_of_other_pairs_Å": {"Rb–Tl": 3.85, "Tl–Zn": 3.85, "Rb–Rb": 3.86, "Rb–Zn": 3.86, "Tl–Tl": 3.86}, "lowest_mixture_of_other_formulas": [{"formula": "Rb2ZnF4", "space_group": "I4/mmm", "share_of_atoms": 0.467, "formation_energy_eV_per_atom": -2.856, "structure_is_from": "the Materials Project"}, {"formula": "TlF", "space_group": "Pbcm", "share_of_atoms": 0.4, "formation_energy_eV_per_atom": -1.882, "structure_is_from": "the Materials Project"}, {"formula": "RbF", "space_group": "Fm-3m", "share_of_atoms": 0.133, "formation_energy_eV_per_atom": -2.87, "structure_is_from": "the Materials Project"}], "energy_above_that_mixture_meV_per_atom": 71}, "structure": {"cell": {"a": 7.721, "c": 18.848}, "sites": [["Rb", "9d", 0.5, 0, 0.5], ["Tl", "9e", 0.5, 0, 0], ["Zn", "3b", 0, 0, 0.5], ["F", "6c", 0, 0, 0.2501], ["F", "18h", 0.1266, 0.8734, 0.5638]], "relaxed_in": "r²SCAN", "before_relaxation": {"source": "a calculated one from the Alexandria database", "space_group": "R-3m", "cell": {"a": 7.855, "c": 19.174}, "sites": [["Rb", "9d", 0.5, 0, 0.5], ["Tl", "9e", 0.5, 0, 0], ["Zn", "3b", 0, 0, 0.5], ["F", "6c", 0, 0, 0.2499], ["F", "18h", 0.1273, 0.8727, 0.5642]]}}, "notes_on_the_results": {"notes": ["Through its 6 F, Tl shares edges with 4 Tl and 2 Zn. Through its 6 F, Zn shares edges with 6 Tl. That count leaves out Rb.", "No moments survive from a start with parallel spins.", "The band gap is indirect, from the zone-boundary point k = (0, 0, 1.5) to the zone-boundary point k = (0.5, 0, 0.5). The least direct gap lies at the zone-boundary point k = (0.5, 0, 0.5). Here k is in the reciprocal axes of the conventional cell."]}, "run_times": {"relaxation_and_ground_state": ["The learned potential PET-MAD, first guess at the structure, which DFT may not use (15 atoms): 14 s on 4 vCPUs (AMD EPYC).", "Our DFT code, r²SCAN single point, 3 runs (15 atoms): from 16 s (3×3×3 k-mesh) to 20 s (3×3×3 k-mesh, spin-polarised) on 4 vCPUs (Intel Xeon), summing to 54 s.", "Our DFT code, r²SCAN relaxation (15 atoms, 3×3×3 k-mesh, 4 steps): 12 s on 4 vCPUs (Intel Xeon).", "Our DFT code, r²SCAN single point with band energies, 3 runs (15 atoms, 3×3×3 k-mesh): from 12 s (bands at 20 k-points) to 22 s (bands at 41 k-points) on 4 vCPUs (Intel Xeon), summing to 53 s.", "Our DFT code, r²SCAN+SOC single point with band energies, 2 runs (15 atoms, 3×3×3 k-mesh): 9 s (bands at 8 k-points) and 10 s (with a search for the band edges over many further k-points) on 16 vCPUs (Intel Xeon).", "Together these used 14 vCPU-minutes."]}}